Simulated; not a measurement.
{"material": "amorphous Sc₀.₉Ti₀.₁O₁.₅₅ on 4H-SiC", "family": "amorphous insulators on GaN and silicon carbide", "design": {"channel": "4H-SiC", "host": "Sc", "guest": "Ti", "share": 0.1, "nitrogen": 0}, "what": "one cell of amorphous Sc₀.₉Ti₀.₁O₁.₅₅", "formula": "Sc38Ti4O65", "method": "Quenched from the melt with the learned potential PET-MAD, which also gave the vibrations, and relaxed with its cell in r²SCAN (our DFT code). The gap with vibrations is from one snapshot, so its difference from the gap at rest is noisy. A gap is at Γ. It passes over one filled level for every 20 anions, and up to as many empty ones that are spread over fewer than ten atoms. The number of empty levels that are passed over is 3 in r²SCAN, 3 in HSE06, and in dielectric-dependent PBE0 3 at rest and 0 in the snapshot. So those four gaps may not all end on the same level. With no empty level passed over in each, and the same filled ones, the gaps would be 3.55, 4.79, 5.40 and 5.40 eV. Our DFT code is version 0.2.0, and VASP is version 6.6.1, in our patched build r10. PET-MAD gives forces in two ways, as the gradient of its energy and by a quicker direct prediction, which needn't agree with it. This cell was quenched with the gradient, and the glasses in the method's own check against measurements with the direct forces. The optical permittivity is from r²SCAN in VASP.", "check_against_measurements": {"summary": "Barriers for holes were compared with 18 photoemission values from three groups, mostly of simple oxides on GaN. A change of insulator within one group's values was 0.63 eV off, against 1.03 eV for predicting no change, but among the metal oxides alone it was hardly better than predicting no change. Barriers for electrons failed the same check (1.6 eV off, no better than no change), and oxynitrides, the interface's own dipole and the other properties are unchecked.", "properties": {"barrier for holes": {"bar": "missed, with an error in a change of 0.63 eV, where 0.5 was allowed and predicting no change gives 1.03", "least_change_taken_as_resolved": "0.65 eV"}}, "failed": {"barrier for electrons": "an error in a change of 1.63 eV, against a bar of 0.50 and 1.60 for predicting no change"}}, "known_limit": "Against 12 measured cases on GaN and SiC, ten of this method's conduction edges were within about 0.8 eV, as often high as low. MgO's was about 3 eV too low, and that of an oxide of Al and Ti 1.5 eV too high. So a change in the barrier for electrons between insulators was no better than predicting none.", "caveats": ["By our own rule, a cell is partly crystallised if its cations' strongest Bragg peak is over half a perfect crystal's. Glassy ones have 0.15 to 0.4 of it, and some lie between.", "The hybrid's gaps of these glasses can miss those of real films by about 2 eV either way. Silica's is 9.9 eV against a measured 8.9 (Afanas'ev and Stesmans, 2000), and MgO's barriers on GaN are 2.3 eV for holes and 0.1 for electrons, against a measured 1.2 and 2.8 (Supardan and colleagues, 2019)."], "quench_ps": 14.4, "partly_crystallised": false, "density_g_cm3": 3.693, "optical_permittivity_zz": 4.273, "gap_ev": {"r2scan": 3.869, "hse06": 5.096, "dielectric_dependent_pbe0": 5.708, "dielectric_dependent_pbe0_with_vibrations": 5.401}, "cations": {"Sc": {"anions_around": 5.974, "median_bond_angstrom": 2.111}, "Ti": {"anions_around": 5.5, "median_bond_angstrom": 1.97}}, "largest_force_left_ev_angstrom": 0.065, "structure_from_learned_potential": {"lattice_angstrom": [[10.985, 0.0, 0.0], [0.0, 10.985, 0.0], [0.0, 0.0, 10.985]], "sites_fractional": [["O", 0.0841, 0.4159, 0.6051], ["O", 0.9948, 0.4803, 0.2624], ["O", 0.1517, 0.375, 0.1399], ["O", 0.3344, 0.5906, 0.2477], ["O", 0.5792, 0.8306, 0.2613], ["O", 0.8987, 0.7165, 0.2399], ["Sc", 0.7239, 0.7693, 0.16], ["Sc", 0.9939, 0.7788, 0.3934], ["Sc", 0.8269, 0.6871, 0.6431], ["O", 0.1032, 0.0943, 0.5451], ["Sc", 0.9737, 0.3113, 0.1023], ["O", 0.4274, 0.1586, 0.3322], ["O", 0.8044, 0.3713, 0.1699], ["Sc", 0.7916, 0.1529, 0.8164], ["Sc", 0.2587, 0.296, 0.9968], ["O", 0.4716, 0.954, 0.7882], ["Sc", 0.2239, 0.97, 0.1606], ["Ti", 0.0091, 0.1155, 0.3913], ["O", 0.6025, 0.9698, 0.475], ["O", 0.4397, 0.4469, 0.7216], ["Sc", 0.3172, 0.5514, 0.4415], ["Sc", 0.7861, 0.9993, 0.4967], ["Sc", 0.3566, 0.0948, 0.7379], ["O", 0.7039, 0.7708, 0.7712], ["O", 0.3062, 0.3675, 0.4239], ["O", 0.944, 0.9592, 0.3982], ["Sc", 0.0102, 0.3967, 0.7815], ["O", 0.0912, 0.9469, 0.0308], ["O", 0.4949, 0.5893, 0.4665], ["O", 0.9591, 0.0376, 0.838], ["Sc", 0.5239, 0.9565, 0.9731], ["O", 0.6344, 0.2471, 0.7854], ["O", 0.9403, 0.5828, 0.7556], ["O", 0.3506, 0.2102, 0.6005], ["Sc", 0.5371, 0.2372, 0.1867], ["O", 0.3601, 0.9012, 0.3178], ["Sc", 0.8392, 0.8842, 0.8459], ["O", 0.2005, 0.1393, 0.0801], ["O", 0.1963, 0.0435, 0.81], ["Sc", 0.4176, 0.7617, 0.1844], ["O", 0.088, 0.2632, 0.9076], ["O", 0.3785, 0.21, 0.8799], ["O", 0.5792, 0.3536, 0.0432], ["Sc", 0.1812, 0.2698, 0.547], ["Sc", 0.0915, 0.9351, 0.6842], ["Sc", 0.6085, 0.7621, 0.4345], ["Sc", 0.6444, 0.4861, 0.4263], ["O", 0.9433, 0.8264, 0.6988], ["O", 0.0819, 0.2953, 0.3959], ["O", 0.098, 0.6525, 0.0618], ["Sc", 0.3491, 0.8075, 0.7033], ["O", 0.9576, 0.6232, 0.5143], ["Sc", 0.104, 0.6571, 0.6511], ["Sc", 0.1516, 0.5528, 0.2039], ["O", 0.4953, 0.6374, 0.0755], ["O", 0.7617, 0.0158, 0.6766], ["O", 0.8333, 0.4358, 0.4121], ["O", 0.8632, 0.31, 0.7321], ["O", 0.1192, 0.8361, 0.2578], ["O", 0.1424, 0.5752, 0.3963], ["O", 0.7118, 0.0189, 0.9189], ["O", 0.1776, 0.7864, 0.7623], ["Sc", 0.4518, 0.4772, 0.1383], ["Sc", 0.7059, 0.3825, 0.6842], ["O", 0.4506, 0.682, 0.8163], ["O", 0.1754, 0.0798, 0.3161], ["O", 0.9162, 0.7514, 0.9486], ["O", 0.6921, 0.5579, 0.602], ["Sc", 0.799, 0.2656, 0.3292], ["O", 0.6296, 0.8183, 0.0105], ["Sc", 0.7592, 0.0772, 0.096], ["Sc", 0.2304, 0.9449, 0.4411], ["O", 0.3022, 0.9558, 0.6089], ["O", 0.6829, 0.1383, 0.2775], ["Sc", 0.5258, 0.0045, 0.312], ["O", 0.554, 0.3891, 0.2958], ["O", 0.7704, 0.8056, 0.5061], ["O", 0.6248, 0.3265, 0.526], ["Ti", 0.0071, 0.4692, 0.4375], ["Sc", 0.5032, 0.3437, 0.8673], ["O", 0.6553, 0.4898, 0.8456], ["O", 0.8668, 0.1676, 0.4682], ["Sc", 0.609, 0.6589, 0.9289], ["O", 0.7391, 0.5932, 0.0691], ["Sc", 0.6131, 0.9073, 0.6784], ["O", 0.5094, 0.7804, 0.5969], ["O", 0.8333, 0.9185, 0.1277], ["O", 0.1408, 0.5378, 0.8322], ["O", 0.8348, 0.222, 0.9928], ["O", 0.3695, 0.3044, 0.1522], ["Sc", 0.8264, 0.5434, 0.2353], ["Sc", 0.9962, 0.8151, 0.1134], ["Sc", 0.2362, 0.2508, 0.2647], ["Sc", 0.5201, 0.6006, 0.6541], ["O", 0.3684, 0.8903, 0.0681], ["Sc", 0.3209, 0.5502, 0.8172], ["O", 0.2939, 0.6263, 0.622], ["Ti", 0.0947, 0.0836, 0.9296], ["O", 0.9397, 0.4614, 0.9681], ["O", 0.9404, 0.1793, 0.2343], ["O", 0.3625, 0.4512, 0.9631], ["Ti", 0.0055, 0.6105, 0.9241], ["Sc", 0.7472, 0.4165, 0.9954], ["O", 0.121, 0.8195, 0.5239], ["Sc", 0.4605, 0.2736, 0.4689], ["O", 0.6886, 0.6315, 0.3204], ["O", 0.5589, 0.067, 0.1108]]}, "structure_after_r2scan": {"lattice_angstrom": [[11.189, -0.106, -0.029], [-0.106, 11.013, 0.055], [-0.029, 0.055, 10.729]], "sites_fractional": [["O", 0.0832, 0.4143, 0.6054], ["O", 0.9938, 0.4762, 0.2566], ["O", 0.1537, 0.3743, 0.1397], ["O", 0.3325, 0.59, 0.2471], ["O", 0.5798, 0.8292, 0.2633], ["O", 0.8989, 0.7182, 0.2374], ["Sc", 0.7244, 0.7689, 0.1592], ["Sc", 0.9807, 0.7828, 0.3962], ["Sc", 0.8319, 0.6917, 0.6457], ["O", 0.1043, 0.0922, 0.5454], ["Sc", 0.9702, 0.3224, 0.109], ["O", 0.4344, 0.1555, 0.3395], ["O", 0.7981, 0.3747, 0.1746], ["Sc", 0.7884, 0.1581, 0.8191], ["Sc", 0.2577, 0.2956, 0.9929], ["O", 0.4673, 0.9527, 0.7881], ["Sc", 0.2288, 0.9686, 0.1556], ["Ti", 0.0107, 0.1182, 0.3911], ["O", 0.6157, 0.9616, 0.4801], ["O", 0.4362, 0.447, 0.7131], ["Sc", 0.3219, 0.5468, 0.441], ["Sc", 0.7964, 0.9939, 0.5055], ["Sc", 0.3484, 0.0884, 0.7392], ["O", 0.7017, 0.7707, 0.7666], ["O", 0.3055, 0.3635, 0.4228], ["O", 0.9468, 0.9625, 0.3969], ["Sc", 0.011, 0.398, 0.7871], ["O", 0.1007, 0.9417, 0.0247], ["O", 0.4984, 0.5846, 0.4675], ["O", 0.9448, 0.0461, 0.8613], ["Sc", 0.5266, 0.9569, 0.9754], ["O", 0.6358, 0.2538, 0.786], ["O", 0.9481, 0.5882, 0.7513], ["O", 0.3473, 0.2084, 0.6029], ["Sc", 0.5348, 0.2361, 0.1868], ["O", 0.3604, 0.9011, 0.3158], ["Sc", 0.8304, 0.8907, 0.8533], ["O", 0.1994, 0.1382, 0.0769], ["O", 0.1834, 0.0485, 0.8024], ["Sc", 0.4187, 0.7601, 0.1865], ["O", 0.0873, 0.2666, 0.9062], ["O", 0.3779, 0.2085, 0.8788], ["O", 0.5766, 0.3566, 0.0422], ["Sc", 0.1815, 0.2675, 0.55], ["Sc", 0.0948, 0.9273, 0.6801], ["Sc", 0.6181, 0.7583, 0.4364], ["Sc", 0.6433, 0.4859, 0.4216], ["O", 0.9349, 0.843, 0.6978], ["O", 0.0831, 0.2917, 0.3948], ["O", 0.0978, 0.6565, 0.0643], ["Sc", 0.3494, 0.8017, 0.6997], ["O", 0.9595, 0.6211, 0.5109], ["Sc", 0.11, 0.6492, 0.6411], ["Sc", 0.1521, 0.5501, 0.204], ["O", 0.5009, 0.6369, 0.0817], ["O", 0.7592, 0.0145, 0.6862], ["O", 0.8349, 0.4361, 0.4161], ["O", 0.8617, 0.3162, 0.7358], ["O", 0.1181, 0.842, 0.2621], ["O", 0.1459, 0.5642, 0.4002], ["O", 0.7032, 0.0271, 0.9251], ["O", 0.1775, 0.7791, 0.7597], ["Sc", 0.45, 0.4749, 0.1394], ["Sc", 0.7107, 0.3864, 0.6805], ["O", 0.4493, 0.6786, 0.8179], ["O", 0.1757, 0.0799, 0.3136], ["O", 0.9191, 0.7531, 0.9449], ["O", 0.6967, 0.5633, 0.5966], ["Sc", 0.7987, 0.2647, 0.3385], ["O", 0.6347, 0.8195, 0.0056], ["Sc", 0.7612, 0.0816, 0.1019], ["Sc", 0.2244, 0.9385, 0.4322], ["O", 0.2977, 0.9494, 0.6062], ["O", 0.683, 0.1414, 0.2808], ["Sc", 0.5288, 0.0026, 0.3164], ["O", 0.5425, 0.39, 0.297], ["O", 0.7875, 0.8009, 0.4916], ["O", 0.6291, 0.3247, 0.522], ["Ti", 0.0069, 0.4677, 0.4402], ["Sc", 0.5007, 0.3442, 0.8618], ["O", 0.6493, 0.4946, 0.8371], ["O", 0.8718, 0.1648, 0.475], ["Sc", 0.6089, 0.6578, 0.9304], ["O", 0.7397, 0.5946, 0.0649], ["Sc", 0.6076, 0.9104, 0.6798], ["O", 0.511, 0.7777, 0.5953], ["O", 0.8351, 0.9202, 0.1207], ["O", 0.1425, 0.5351, 0.8338], ["O", 0.827, 0.2324, 0.9959], ["O", 0.3687, 0.2991, 0.1505], ["Sc", 0.8291, 0.5458, 0.2336], ["Sc", 0.998, 0.8184, 0.1116], ["Sc", 0.2355, 0.251, 0.265], ["Sc", 0.5303, 0.6001, 0.6604], ["O", 0.3716, 0.8862, 0.0646], ["Sc", 0.3198, 0.5481, 0.8121], ["O", 0.2936, 0.6264, 0.6176], ["Ti", 0.0901, 0.0858, 0.9317], ["O", 0.9384, 0.4661, 0.9691], ["O", 0.9344, 0.1818, 0.2332], ["O", 0.364, 0.4497, 0.9606], ["Ti", 0.0082, 0.6156, 0.9223], ["Sc", 0.7439, 0.4148, 0.9938], ["O", 0.1158, 0.8132, 0.5228], ["Sc", 0.4598, 0.2763, 0.472], ["O", 0.6915, 0.631, 0.316], ["O", 0.5561, 0.0637, 0.1196]]}, "run_times": ["r²SCAN and HSE06 on the channel's crystal in our DFT code (8 atoms): 8 s on 16 vCPUs (Intel Xeon).", "melt and quench of the insulator on the channel with PET-MAD, 10 runs (282 atoms): 855 to 9,969 s each on 16 vCPUs (AMD EPYC, Intel Xeon).", "r²SCAN relaxation of the stack in our DFT code, 10 runs (378 atoms): 198 to 500 s each on 16 vCPUs (AMD EPYC, Intel Xeon).", "melt, quench and vibrations of the glass with PET-MAD, on its energy's gradient, 6 runs (107 atoms): 2,995 to 6,033 s each on 4 vCPUs (AMD EPYC).", "r²SCAN relaxation of the glass in our DFT code, 6 runs (107 atoms): 121 to 262 s each on 16 vCPUs (AMD EPYC, Intel Xeon).", "levels of the glass in our DFT code, once with HSE06 and twice with dielectric-dependent PBE0, 6 runs (107 atoms): 258 to 455 s each on 16 vCPUs (AMD EPYC, Intel Xeon)."]}